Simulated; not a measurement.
{"formula": "WCrSi2", "space_group": "P4mm", "property": "Bader charges", "method": {"name": "r²SCAN, with Bader's analysis of the density", "program": "our DFT code", "known_error": "In our tests on over 100 crystals, our DFT code's and VASP's mean charges of an element differed by 0.01 e in the median, and by about 0.3 e at most, in perchlorates, where our DFT code's match a calculation with all the electrons."}, "notes": ["Sites are numbered by element in the order of the structure's list, and are given only where an element's atoms differ by 0.05 e or more.", "A Bader charge is not an oxidation state: in a salt it's usually smaller, and in an alloy it also counts how the atoms share the space.", "Our own script averages the atoms' charges, and gives any maximum of the density on a bond between two like atoms of a non-metal or metalloid to those atoms.", "Electrons between the atoms, as in an electride, count as an atom's unless the density has a maximum there.", "The values leave out spin–orbit coupling.", "The remaining notes are on the crystal's structure and ground state.", "r²SCAN puts the magnetic metals Cr, Fe and Co too low in energy beside many of their compounds, so one that has been made can seem unstable, most of all where that element is among its competing phases."], "structure": {"cell": {"a": 3.091, "c": 5.358}, "sites": [["W", "1a", 0, 0, 0], ["Cr", "1b", 0.5, 0.5, 0.289], ["Si", "1a", 0, 0, 0.5009], ["Si", "1b", 0.5, 0.5, 0.7554]], "relaxed_in": "r²SCAN", "starting_structure": "a calculated one from the Alexandria database"}, "values": {"mean_charges_e": {"W": 0.03, "Cr": 0.39, "Si": -0.21}, "charges_of_unlike_sites_e": {"Si1": -0.25, "Si2": -0.16}, "mean_basin_volumes_Å3": {"W": 15.5, "Cr": 10.4, "Si": 12.6}}, "ground_state": {"method": "r²SCAN", "program": "our DFT code", "energy_above_hull_meV_per_atom": 86, "magnetic_order": "none"}, "run_times": {"this_property": ["Our DFT code, r²SCAN single point with Bader charges (4 atoms, 4,050 k-points): 37 s on 4 vCPUs (Intel Xeon)."]}}